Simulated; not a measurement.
{"formula": "Li2B6O9F2", "space_group": "Cc", "property": "point defect", "of": {"defect": "Mn on Li's site", "site": ["Li", "4a", 0, 0.036, 0]}, "method": {"name": "r²SCAN supercell at one k-point, searched from several starting structures in PBEsol, corrected for its size, and set against HSE06's band edges", "program": "VASP 6.6.1, with our DFT code for the band edges and the permittivity, and pydefect 0.10.1 for the correction", "known_error": "Twenty-nine levels of Ti to Cu, nearly all in tetrahedral semiconductors, were 0.2 eV from measured ones on average, but both in gaps of over 3.5 eV were 0.8 too high; formation energies were 0.5 eV off for Schottky and Frenkel pairs, nearly all in halides, and a like calculation of neutral oxygen vacancies was 0.8 eV off."}, "notes": ["Charges from +4 to −4 were calculated, in a supercell of 114 atoms whose images lie 10.9 Å apart. There, at one mean-value k-point, away from Γ, VASP relaxed 60 defect structures with PBEsol, and then, with r²SCAN, the best at each charge that the defect held. A relaxation stops, often at its first step in the second functional, once it is predicted to gain under 4 meV more in the first or 8 meV in the second, and that gain is counted. One that runs out of steps may have up to 50 meV left. The size correction (after Kumagai and Oba) uses a static permittivity of 4.5 to 4.9 by axis.", "The remaining notes are on the crystal's structure and ground state.", "The gap in r²SCAN is typically 20 to 30% too narrow, by our tests."], "caution": "Some of these results are doubtful; see the notes after them.", "structure": {"cell": {"a": 4.817, "b": 16.19, "c": 10.027, "beta": 91.91}, "sites": [["Li", "4a", 0, 0.036, 0], ["Li", "4a", 0.0807, 0.2545, 0.17], ["B", "4a", -0.007, 0.0951, 0.707], ["B", "4a", 0.039, 0.3683, 0.6027], ["B", "4a", 0.2295, 0.2573, 0.4608], ["B", "4a", 0.245, 0.4663, 0.765], ["B", "4a", 0.3429, 0.1634, 0.8754], ["B", "4a", 0.4835, 0.148, 0.3419], ["O", "4a", 0.0235, 0.269, 0.3651], ["O", "4a", 0.1549, 0.4178, 0.868], ["O", "4a", 0.1813, 0.153, 0.7664], ["O", "4a", 0.192, 0.4442, 0.6355], ["O", "4a", 0.2514, 0.3057, 0.5701], ["O", "4a", 0.342, 0.1174, 0.9892], ["O", "4a", 0.3822, 0.1636, 0.2157], ["O", "4a", 0.3951, 0.4656, 0.3027], ["O", "4a", 0.4248, 0.1974, 0.4483], ["F", "4a", 0.1241, 0.054, 0.6004], ["F", "4a", 0.2654, 0.3597, 0.1516]], "relaxed_in": "r²SCAN", "starting_structure": "a calculated one from the Materials Project"}, "values": {"host_band_gap_eV": 8.12, "stable_charges": [2, 1, -1, -3], "transition_levels": [{"charges": "+2/+1", "above_valence_band_eV": 0.62, "below_conduction_band_eV": 7.5}, {"charges": "+1/-1", "above_valence_band_eV": 5.69, "below_conduction_band_eV": 2.43}, {"charges": "-1/-3", "above_valence_band_eV": 7.55, "below_conduction_band_eV": 0.57}], "formation_energy_with_fermi_level_at_valence_band_top_eV": {"+2": -4.28, "+1": -3.66, "0": 2.17, "-1": 7.71, "-2": 15.46, "-3": 22.81}, "formation_energy_with_fermi_level_in_mid_gap_eV": 0.39, "growth_for_these_energies": {"favours_the_defect": "most", "chemical_potentials_from_elements_at_0_K_eV": {"Mn": -0.57, "Li": -2.23}, "in_equilibrium_with": ["solid LiB₆O₉F from the Materials Project", "solid MnB from the Materials Project", "solid Li₂B₃O₄F₃ from the Materials Project", "solid Mn₃B₇O₁₃F (structure by analogy)"]}, "unpaired_electrons": {"+2": 4, "+1": 5, "-1": 5, "-3": 5}, "capture_of_a_carrier": {"charge_before": -1, "captures": "hole", "zero_phonon_line_eV": 5.54, "relaxation_energy_eV": 2.57, "mean_phonon_energy_meV": 94, "huang_rhys_factor": null, "classical_barrier_to_nonradiative_capture_eV": 0.86, "emission_peak_if_radiative_eV": 2.97, "emission_width_at_300_K_eV": 1.19}}, "ground_state": {"method": "r²SCAN", "program": "our DFT code", "energy_above_hull_meV_per_atom": 0, "magnetic_order": "none"}, "notes_on_the_results": {"notes": ["Aligned by the mean electrostatic potential, HSE06's valence-band top lies 0.85 eV below r²SCAN's, and its conduction-band bottom 0.34 eV above r²SCAN's, whose gap is 6.93 eV with the supercell's settings. Unless it is said below, a deep level stays put while those edges move, so its depth changes by that edge's shift.", "The level (+1/−1) takes more than one electron at once (negative U), and there the charge 0 lies 0.14 eV higher. The level (−1/−3) takes more than one electron at once (negative U), and there the charge −2 lies 0.20 eV higher.", "At a charge of +2, with four unpaired electrons and 96% of the atoms' spin on one Mn, it has 1 F at 1.88 Å and 4 O at 1.95 to 2.15 Å, where Li had 1 F at 1.86 Å and 3 O at 2.03 to 2.11 Å, and lies 0.5 Å off the site. At a charge of +1, with five unpaired electrons and 97% of the atoms' spin on one Mn, it has 1 F at 2.05 Å and 4 O at 2.10 to 2.47 Å, where Li had 1 F at 1.86 Å and 3 O at 2.03 to 2.11 Å. At a charge of −1, with five unpaired electrons and 96% of the atoms' spin on one Mn, it has 4 O at 2.01 to 2.29 Å and 1 F at 2.13 Å, where Li had 1 F at 1.86 Å and 3 O at 2.03 to 2.11 Å, and lies 0.3 Å off the site, and one B atom has moved 0.9 Å towards the defect's site. At a charge of −3, with five unpaired electrons and 96% of the atoms' spin on one Mn, it has 2 O at 2.13 to 2.30 Å, 1 F at 2.20 Å and 1 B at 2.26 Å, where Li had 1 F at 1.86 Å and 3 O at 2.03 to 2.11 Å (of which 1 O is now 3.36 Å away), and lies 1.3 Å off the site, and 2 B atoms have moved 0.7 to 0.9 Å off their sites.", "At a charge of −1 the defect can capture a hole from the valence-band top, which frees 5.54 eV. The atoms then move, by 8.3 amu^½ Å in mass-weighted distance, and give 2.57 eV to phonons, so the emission peaks at 2.97 eV. Of that relaxation, 0.39 eV is the correction for the cell's size, mostly for the ions' polarisation beyond it. The motion and its forces are only those within the cell. By the forces that set off that motion, the phonons' mean energy is 94 meV, and so the Huang–Rhys factor is 27. That makes the band 1.16 eV wide at half its height in the cold, and 1.19 eV at 300 K. The two states' parabolas cross 0.86 eV up, which is the classical barrier to capture without light. Any error in HSE06's gap passes into these energies. This capture is at the level (0/−1), 5.54 eV above the valence-band top and 2.57 eV below the conduction-band bottom. That isn't among the levels above, since the state at a charge of 0 misses being stable by 0.14 eV where it comes nearest. In that state, with four unpaired electrons and 92% of the atoms' spin on one Mn, it has 4 O at 2.13 to 2.27 Å, 1 F at 2.29 Å and 1 B at 2.35 Å, where Li had 1 F at 1.86 Å and 3 O at 2.03 to 2.11 Å, and lies 0.7 Å off the site. Stiff modes rule the phonons' mean energy, and far softer ones the atoms' motion, so that Huang–Rhys factor can't be trusted. This isn't the light of a transition within Mn's own d or f shells, which wasn't calculated. The hole is taken from its band's edge, though by this method it first traps itself in this crystal, by 1.26 eV, which would lower the zero-phonon line by as much. In our tests in GaN, this method's emission peaks were 0.15 to 0.9 eV too low.", "At a charge of +4, +3, +1 and −4 at least one starting structure didn't settle, or rearranged the whole cell, and is left out. It didn't settle on every site, so a lower one may have been missed. Where Mn has a partly filled d or f shell, its levels are less sure, since r²SCAN misplaces such a shell.", "With the Fermi level at the valence-band top, the formation energy is 32.01 eV at a charge of −4. By these runs that charge is never stable, and in a larger cell the defect may not keep it.", "F₂ and O₂ are taken as no richer than at 1000 K and 1 bar, and all else is at 0 K. Elemental Mn is taken as antiferromagnetic, body-centred cubic δ-Mn. That came out below α-Mn, the real form at room temperature, in the collinear magnetic orders that we calculated. With the Fermi level less than 3.66 eV above the valence-band top, or less than 0.51 eV below the conduction-band bottom, its energy is below zero, so it would form until it had pushed the Fermi level back.", "The size correction reaches 2.7 eV, so the energy at a charge of +2 and −3 is less sure. The level (+2/+1) lies inside r²SCAN's own valence band, and would leave the gap if it moved with that edge to HSE06's. By this method, the last hole at a charge of +2 is bound hardly more deeply, if at all, than one that traps itself in the perfect crystal, which gains 1.26 eV with its self-interaction avoided. So it may belong or pass to the host, and that charge may not be stable. By this method, the last electron at a charge of −3 is bound hardly more deeply, if at all, than one that traps itself in the perfect crystal, which gains perhaps 1.62 eV with its self-interaction avoided. So it may belong or pass to the host, and that charge may not be stable. Only the nearest neighbours are listed, so longer bonds may be left out. HSE06 often makes so wide a gap too narrow, by a few tenths of an eV or, in the widest, by over 2 eV, so levels may lie further from one edge or both than is given, and one just inside the true gap may be missed. The edges' error also passes into the formation energies of charged states, and of those with a shallow or localised carrier."]}, "run_times": {"this_property": ["Our DFT code, r²SCAN single point (38 atoms, 30 k-points): 26 s on 4 vCPUs (Intel Xeon).", "Our DFT code, HSE06 single point with band energies (38 atoms, 20 k-points, bands at 1 k-point): 94 s on 16 vCPUs (AMD EPYC).", "Our DFT code, r²SCAN single point with band energies (38 atoms, 48 k-points, bands at 4 k-points): 9 s on 16 vCPUs (AMD EPYC).", "Our DFT code, r²SCAN DFPT Γ-point phonons, permittivity and Born charges with their ground state (38 atoms, 30 k-points, further k-points of its own for the field's response): 99 s on 16 vCPUs (AMD EPYC).", "pydefect, finite-size charge corrections, 52 runs: 2 to 4 s each on 4 vCPUs, summing to 2.0 min.", "Its runs, timed or not, include those on the perfect crystal, and any on an element, but not those behind its hull of competing phases."]}}